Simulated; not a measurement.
{"subject": "Diffusion of one Mo adatom at an A step (with a square microfacet) of Zn(0001)", "series": ["Adatoms at an A step (with a square microfacet) of Zn(0001), in which the adatom changes", "Mo adatoms at an A step (with a square microfacet) of metals' close-packed faces, in which the substrate's metal changes"], "substrate": "The cell has Zn₁₀₈ and one adatom, in 7.78 × 18.63 Å at 90°, and is 25.7 Å high. It was cut from the hcp crystal (a = 2.594 Å in r²SCAN+rVV10, and r²SCAN+rVV10's c/a of 1.881), with close-packed rows along x, and its lowest 54 atoms are held. The slab is the vicinal (1 0 -1 8) face, whose straight steps have no kinks and lie only four or five rows apart. The clean slab was relaxed in each semilocal method, also from one random shake, which found nothing lower by over 0.02 eV. No other reconstruction was tried, whatever the real face does.", "method": {"r²SCAN+rVV10": "Plane-wave PAW in the DFT code, with a cutoff of 450 eV (the middle of a smooth one), 4 × 2 k-points shifted off Γ, Gaussian smearing of 0.15 eV extrapolated to zero, and a dipole correction. Spin is collinear, with a free moment. Each site and saddle is converged to 0.03 eV/Å on DFT's own forces, and each saddle's DFT curvature along its path is negative or nearly zero, unless a doubt says otherwise. Forces had an SCF tolerance of 1e-6 eV an atom, which is looser than the default. Each energy had the default, and the program's search for lower electronic states.", "PBEsol": "Converged in the same way at its own lattice constant (+0.1%), with a cutoff of 420 eV. Its points began at r²SCAN+rVV10's, and it had no search of its own for other sites or paths.", "RPBE": "Converged in the same way at its own lattice constant (+3.2%), with a cutoff of 420 eV. Its points began at r²SCAN+rVV10's, and it had no search of its own for other sites or paths.", "search": "The learned potential PET-MAD-S v1.6.0 and then PET-OMAD-S v1.0.0, corrected to this case's 36 r²SCAN+rVV10 points, proposed the structures. From 18 unlike places it found 2 sites and traced 1 path between sites. Exchange with the surface's atoms isn't covered. Every energy here is DFT's, but which sites a saddle joins, and the stability of each point in other directions, rest on that corrected potential.", "left_out": "The energies have no zero-point or thermal part, and no spin–orbit coupling. The cell is neutral, and the surface has no defects but those named."}, "known_errors": ["Against 5 measured barriers along steps, r²SCAN+rVV10's median error is 35% (0.27 eV), and against 10 measured Ehrlich–Schwoebel barriers it is 0.15 eV (120% of their mean size), with 0.68 eV the worst. PBEsol's are 39% and 136%, and RPBE's 30% and 98%. Always guessing the median measured value would err by 18% and 0.05 eV (44%), so both miss our marks. It was noticed afterwards that one measured descent probably counts from a trap at the step's brink. Counted so, r²SCAN+rVV10's median error falls to 0.10 eV (85%), which still misses. Real steps have kinks, at which descent can be easier. On flat faces, mostly of metals, r²SCAN+rVV10's barriers have a median error of 26% against 87 measurements, which misses our mark of 20%.", "Against 26 measured adsorption energies of metal atoms, nearly all on metals, r²SCAN+rVV10's median error is 26% (0.53 eV; always guessing the measured median gives 15%), and it binds too strongly in 21. That misses our mark of 10%.", "A harder search from other starts, begun on another potential, was made for 7 random cases of this sort (1 slower one had not ended, and may do worse). It changed none of 27 barriers by over 0.03 eV, and 1 more had a value in only one of the searches. Rearranged structures are only met by chance, and it met one over 0.1 eV below the usual search's lowest in none of those cases.", "In 4 random cases at steps, one more layer with a finer k-mesh and more vacuum changed barriers by a mean of 0.02 eV (4% of their mean size) and at most 0.05 eV, and adsorption energies by a mean of 0.01 eV (1% or less of their mean size) and at most 0.01 eV. It changed one case's Ehrlich–Schwoebel barriers by more, from +0.09 to -0.06 eV by a hop, and from -0.07 to -0.16 by exchange. Wider terraces weren't tried. "], "meanings": "An adsorption energy is from the clean slab and the free atom, and is negative where the atom binds. The terrace's hop runs along the step, between the first and second rows behind the edge's own. A barrier for descending counts from the lowest site at the brink, or from the terrace's if the brink has none. An Ehrlich–Schwoebel barrier is the descent's saddle less that of the terrace's hop. In an exchange the adatom takes the place of an atom of the edge, and pushes it out to the step's foot. Exchange on the terrace and along the foot isn't covered, though on some (100) faces it is the terrace's easier move.", "doubts": ["Some of these results are doubtful; see the notes after them."], "energies_eV": {"barrier for hopping along the step's foot": {"r²SCAN+rVV10": 0.481, "PBEsol": 0.942, "RPBE": 0.871}, "adsorption energy at the step's foot": {"r²SCAN+rVV10": -3.36, "PBEsol": -4.432, "RPBE": -3.354}}, "not_found": ["r²SCAN+rVV10 has no barrier for hopping on the terrace, as its search found no stable site or no path for that.", "r²SCAN+rVV10 has no barrier for descending by a hop, as its search found no stable site or no path for that.", "The adsorption energy in the rearranged structure isn't given in r²SCAN+rVV10, as a structure that it uses has a whole endless row of the surface slid along, which only so small a cell allows."], "agreement_between_methods": ["The barrier for hopping along the step's foot spans 0.461 eV among these 3 methods, or 60% of their mean size.", "The adsorption energy at the step's foot spans 1.078 eV among these 3 methods, or 29% of their mean size.", "They agree on the sign of each energy that more than one of them gives."], "rates_per_second": {"about": "At 25, 100, 250 and 400 °C, for crossing one copy of that saddle from the site that its barrier counts from, by transition-state theory with no tunnelling or recrossing. The prefactors haven't been checked against measurements, and an error of 0.1 eV in a barrier changes a rate 49-fold at 25 °C and 5.6-fold at 400 °C.", "hopping along the step's foot": {"prefactor": "6.2e12, 7.8e12, 1.1e13, 1.4e13 (assumed to be kT/h, so these rates may be tenfold off or more)", "r²SCAN+rVV10": "4.6e4, 2.5e6, 2.5e8, 3.5e9", "PBEsol": "7.4e-4, 1.5e0, 9.2e3, 1.2e6", "RPBE": "1.2e-2, 1.3e1, 4.4e4, 4.2e6", "fastest_over_slowest": "6.2e7, 1.7e6, 2.8e4, 2.8e3"}}, "sites_and_saddles_in_r²SCAN+rVV10": {"site at the step's foot": {"nearest_neighbours_A": "1 Zn at 2.42, 1 Zn at 2.49, 2 Zn at 2.74, 2 Zn at 2.81, 2 Zn at 2.84", "distance_beyond_the_edge's_row_A": 1.59, "height_over_the_edge's_row_A": -0.42, "most_displaced_atom_of_the_slab": "Zn, by 1.17 Å, with its neighbours 2 Zn at 2.47, 1 Mo at 2.49, 2 Zn at 2.59 Å", "adatom's_Bader_charge_e": 0.26, "adatom's_Hirshfeld_moment_muB": 1.06, "cell's_moment_muB": 1.1, "change_in_the_work_function_eV": -0.04, "atoms_around_the_adatom_A": "Mo 0.00 0.00 0.00; Zn 0.00 0.90 -2.24; Zn 0.00 -2.30 0.96; Zn -2.57 0.46 -0.82; Zn 2.58 0.46 -0.82; Zn -1.26 2.49 -0.33; Zn 1.26 2.49 -0.33; Zn 1.26 -1.52 -2.04; Zn -1.26 -1.52 -2.04; Zn -2.46 -1.71 0.39; Zn 2.46 -1.71 0.39"}, "saddle along the step's foot": {"nearest_neighbours_A": "1 Zn at 2.62, 1 Zn at 2.63, 1 Zn at 2.69, 1 Zn at 2.71, 1 Zn at 2.82, 1 Zn at 3.05", "distance_beyond_the_edge's_row_A": 2.51, "height_over_the_edge's_row_A": -0.11, "most_displaced_atom_of_the_slab": "Zn, by 0.48 Å", "adatom's_Bader_charge_e": 0.29, "adatom's_Hirshfeld_moment_muB": 3.44, "cell's_moment_muB": 3.53, "change_in_the_work_function_eV": -0.12, "adatom's_rough_share_of_the_motion_along_the_path": 0.42, "atoms_around_the_adatom_A": "Mo 0.00 0.00 0.00; Zn -0.96 -2.42 -0.33; Zn -0.86 -0.24 -2.47; Zn 0.53 1.97 -1.75; Zn 1.82 -0.27 -1.99; Zn 1.66 -2.26 -0.30; Zn -2.06 1.79 -1.35; Zn 0.45 -2.43 -2.79; Zn 3.12 1.90 -1.59; Zn -3.40 -0.26 -2.07"}, "rearranged structure": {"nearest_neighbours_A": "1 Zn at 2.56, 1 Zn at 2.59, 2 Zn at 2.62, 2 Zn at 2.68, 2 Zn at 2.86, 2 Zn at 2.89", "distance_beyond_the_edge's_row_A": 2.73, "height_over_the_edge's_row_A": -0.23, "most_displaced_atom_of_the_slab": "Zn, by 2.92 Å, with its neighbours 1 Zn at 2.42, 1 Zn at 2.45, 1 Zn at 2.52, 1 Zn at 2.60, 1 Mo at 2.68, 1 Zn at 2.76, 1 Zn at 2.82 Å", "adatom's_Bader_charge_e": 0.28, "adatom's_Hirshfeld_moment_muB": 0.0, "change_in_the_work_function_eV": 0.03, "atoms_around_the_adatom_A": "Mo 0.00 0.00 0.00; Zn 0.00 2.50 0.55; Zn 0.00 1.70 -1.95; Zn -1.34 -0.50 -2.19; Zn 1.34 -0.50 -2.19; Zn -2.59 -0.61 0.33; Zn 2.59 -0.61 0.33; Zn -1.23 -2.56 -0.26; Zn 1.24 -2.57 -0.26; Zn -2.31 1.70 -0.35; Zn 2.32 1.70 -0.35; Zn 0.00 -2.71 -2.76"}}, "clean_surface": {"work_function_eV": {"r²SCAN+rVV10": 4.3, "PBEsol": 4.27, "RPBE": 3.96}}, "free_atom": {"moment_muB": {"r²SCAN+rVV10": 6.0, "PBEsol": 6.0, "RPBE": 6.0}}, "notes_on_the_results": {"doubts": ["The search met a structure in which the atom has gone beneath the surface, or displaced or reacted with its atoms, and which is 1.02 eV lower in r²SCAN+rVV10. So any barriers are those of a metastable adatom, and the barrier to that structure, which wasn't calculated, may be lower.", "At the site at the step's foot one of the slab's atoms has moved by 1.2 Å, so the adatom is partly embedded or the surface has buckled under it.", "At the site at the step's foot an atom far from the adatom has moved by 0.5 Å, so its energy probably depends on the cell's size.", "At the rearranged structure an atom far from the adatom has moved by 2.8 Å, so its energy probably depends on the cell's size.", "The methods give the adatom unlike spins at its lowest site, with 1.1 μB in r²SCAN+rVV10, 0.0 μB in PBEsol and 0.0 μB in RPBE."]}, "run_times": ["r²SCAN+rVV10 relaxation of a bulk metal in the DFT code (2 atoms): 10 s on 8 vCPUs (AMD EPYC).", "r²SCAN+rVV10 relaxation of a clean slab (108 atoms): 30 s on one H100.", "search for sites and paths on the learned potential PET-MAD-S v1.6.0 (109 atoms): 698 s on 8 vCPUs (AMD EPYC).", "r²SCAN+rVV10 single points that steer the search in the DFT code, 11 runs (109 atoms): 16 to 27 s each on one H100.", "search for sites and paths on the learned potential PET-OMAD-S v1.0.0, corrected to the DFT points so far, 3 runs (109 atoms): 117 to 1,461 s each on 8 vCPUs (AMD EPYC, Intel Xeon).", "r²SCAN+rVV10 points that settle a minimum, and its search for lower states, in the DFT code, 2 runs (109 atoms): 49 to 51 s each on one H100.", "r²SCAN+rVV10 points that settle a saddle, and its search for lower states, in the DFT code (109 atoms): 116 s on one H100.", "r²SCAN+rVV10 single point of a clean slab, with the search for lower states, in the DFT code (108 atoms): 27 s on one H100.", "r²SCAN+rVV10 states of a free atom in the DFT code (1 atoms): 25 s on 8 vCPUs (AMD EPYC).", "PBEsol relaxation of a bulk metal in the DFT code (2 atoms): 8 s on 8 vCPUs (AMD EPYC).", "PBEsol relaxation of a clean slab, 2 runs (108 atoms): 9 to 20 s each on one H100.", "PBEsol single point of a clean slab, with the search for lower states, in the DFT code (108 atoms): 20 s on one H100.", "PBEsol states of a free atom in the DFT code (1 atoms): 10 s on 8 vCPUs (AMD EPYC).", "PBEsol points that settle a minimum, and its search for lower states, in the DFT code (109 atoms): 43 s on one H100.", "PBEsol points that settle a saddle, and its search for lower states, in the DFT code (109 atoms): 70 s on one H100.", "RPBE relaxation of a bulk metal in the DFT code (2 atoms): 8 s on 8 vCPUs (AMD EPYC).", "RPBE relaxation of a clean slab, 2 runs (108 atoms): 11 to 21 s each on one H100.", "RPBE single point of a clean slab, with the search for lower states, in the DFT code (108 atoms): 20 s on one H100.", "RPBE states of a free atom in the DFT code (1 atoms): 9 s on 8 vCPUs (AMD EPYC).", "RPBE points that settle a minimum, and its search for lower states, in the DFT code (109 atoms): 76 s on one H100.", "RPBE points that settle a saddle, and its search for lower states, in the DFT code (109 atoms): 133 s on one H100."]}